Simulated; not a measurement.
{"formula": "MgV2Ru3", "space_group": "P4/mmm", "property": "plasma frequency and Fermi velocity", "method": {"name": "r²SCAN", "program": "The DFT code and BoltzTraP2 26.3.1", "known_error": "In our tests on 28 metals, its plasma frequencies missed the measured ones by 13% in the median and were mostly too high, most of all in the magnets Fe and FeSn, at 1.7 and 2.6 times the measured."}, "notes": ["BoltzTraP2 interpolated the bands from 576 irreducible k-points. The sums over the Fermi surface are at 300 K, without spin–orbit coupling. The plasma frequency is Drude's, unscreened. All electrons are taken to have one mean free path λ, which isn't calculated. Correlations that make electrons heavier are left out."], "structure": {"cell": {"a": 2.998, "c": 9.282}, "sites": [["Mg", "1a", 0, 0, 0], ["V", "2g", 0, 0, 0.3314], ["Ru", "1d", 0.5, 0.5, 0.5], ["Ru", "2h", 0.5, 0.5, 0.1903]], "relaxed_in": "r²SCAN", "starting_structure": "a calculated one from the Open Quantum Materials Database"}, "values": {"plasma_frequency_eV": 3.08, "rms_fermi_velocity_1e5_m_per_s": 3.4, "resistivity_times_mean_free_path_1e-16_ohm_m2": 23.4, "lowest_plasma_frequency_eV": 1.62, "highest_plasma_frequency_eV": 3.6, "resistivity_times_mean_free_path_along_best_axis_1e-16_ohm_m2": 16.7, "resistivity_times_mean_free_path_along_worst_axis_1e-16_ohm_m2": 120}, "ground_state": {"method": "r²SCAN", "program": "dft", "energy_above_hull_meV_per_atom": 0, "magnetic_order": "none"}, "notes_on_the_results": {"notes": ["The plasma frequency is 3.60 eV in the ab plane and 1.62 along c, with a root mean square of 3.08. On their own k-mesh, these sums have 0.44 states per eV and atom at the Fermi level.", "The resistivity times λ is 16.7 × 10⁻¹⁶ Ω m² in the ab plane and 120 along c, with a harmonic mean of 23.4."]}, "run_times": {"this_property": ["r²SCAN single point with band energies, 4 runs (6 atoms, 486 k-points): from 10 s (bands at 98 k-points) to 18 s (bands at 320 k-points) on 4 vCPUs (AMD EPYC), summing to 58 s.", "r²SCAN single point with band energies (6 atoms, 486 k-points, bands at 576 k-points): 6 s on 16 vCPUs (AMD EPYC).", "BoltzTraP2, band interpolation and Boltzmann transport, 3 runs (6 atoms, 7 bands): from 10 s (98 irreducible k-points) to 15 s (576 irreducible k-points) on 4 vCPUs (AMD EPYC), summing to 38 s.", "Together these used 8.0 vCPU-minutes."]}}